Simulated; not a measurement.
{"formula": "CuCdGaS3", "space_group": "Cm", "property": "surface energy and band edges", "of": {"face": "(1 1 0)", "terminations": ["half a plane of Cu, with S at 0.55 Å beneath it as cut", "half a plane of Cu, with S at 0.62 Å beneath it as cut"]}, "method": {"name": "r²SCAN on a slab", "program": "dft"}, "notes": ["The cut leaves half of one plane on each side, and a face that ends in a whole plane can have very different values.", "The cut breaks 5.9 Cu–S (2.28 to 2.33 Å), 2.9 Cd–S (2.53 Å) and 2.9 Ga–S (2.36 Å) bonds per nm², for the two new faces together.", "The slab's two sides differ, so its energy and stress are their means, and any pair of numbers is in the order of the terminations.", "The slab is bare and stoichiometric. A learned potential (PET-OMat) chose its cut.", "The remaining notes are on the crystal's structure and ground state.", "r²SCAN puts Cu's and Ag's filled d levels too high, so such a compound's gap is typically 0.6 to 1.1 eV too narrow, and can close."], "caution": "Some of these results are doubtful; see the notes after them.", "structure": {"cell": {"a": 12.859, "b": 3.847, "c": 5.548, "beta": 115.39}, "sites": [["Cu", "2a", 0, 0, 0], ["Cd", "2a", 0.3315, 0, 0.3166], ["Ga", "2a", 0.6579, 0, 0.6318], ["S", "2a", 0.1497, 0, 0.87], ["S", "2a", 0.5075, 0, 0.2279], ["S", "2a", 0.8307, 0, 0.6121]], "relaxed_in": "r²SCAN", "starting_structure": "a calculated one, made by putting other elements into a structure from the Materials Project or the Crystallography Open Database and relaxing it with the learned potential PET-OMat", "slab": {"atoms": 72, "thickness_A": 21.9, "surface_cell": {"a": 6.71, "b": 10.34, "gamma": 102.0}}}, "values": {"mean_surface_energy_J_per_m2": null, "ionisation_energy_eV": null, "electron_affinity_eV": null}, "ground_state": {"method": "r²SCAN", "program": "dft", "energy_above_hull_meV_per_atom": 28, "magnetic_order": "none"}, "notes_on_the_results": {"notes": ["As cut, the slab seems to have an electric field inside, from a polar cut or from charge that passes between its sides, and it wasn't relaxed. Another termination of this face needn't have one. Such a field tilts a slab's levels, and makes its energy depend on its thickness. So its figures are unreliable, and none is given as a value."], "on_the_method": {"known_error": "None applies, since it gives no value."}}, "run_times": {"this_property": ["The learned potential PET-OMat, first guess at the structure, which DFT may not use (6 atoms): 14 s on 4 vCPUs (AMD EPYC).", "The learned potential PET-OMat, screening and relaxations of candidate slabs, 5 runs (at most 128 atoms): from 41 s (1 face) to 3.0 min (14 faces) on 16 vCPUs, summing to 6.1 min.", "r²SCAN relaxation in a fixed cell, 2 runs (8 k-points, cell with vacuum, 5 steps): 29 s (36 atoms) and 84 s (54 atoms) on 16 vCPUs (AMD EPYC).", "r²SCAN single point, 19 runs: from 12 s (12 atoms, 140 k-points) to 5.2 min (72 atoms, 54 k-points, cell with vacuum) on 16 vCPUs (AMD EPYC), summing to 25 min.", "r²SCAN single point, 7 runs: from 18 s (6 atoms, 324 k-points) to 46 s (12 atoms, 150 k-points) on 4 vCPUs, summing to 3.4 min.", "r²SCAN single point with band energies (54 atoms, 18 k-points, bands at 22 k-points, cell with vacuum): 2.7 min on 16 vCPUs (AMD EPYC).", "r²SCAN single point with band energies, 2 runs (6 atoms, bands at 1 k-point): 9 s (135 k-points) and 10 s (144 k-points) on 4 vCPUs (AMD EPYC).", "HSE06 single point with band energies (6 atoms, 135 k-points, bands at 1 k-point): 22 s on 16 vCPUs (AMD EPYC).", "HSE06 single point (36 atoms, 6 k-points, cell with vacuum): 13 min on 16 vCPUs (AMD EPYC).", "Together these used 13 vCPU-hours.", "These runs were for 7 cuts of its faces together."]}}